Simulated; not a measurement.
{"formula": "AlP", "space_group": "F-43m", "property": "a dopant's or impurity's charge states, levels and formation energy", "of": {"defect": "interstitial Zn"}, "series": ["Guests between the atoms in AlP (F-43m)", "Zn between the atoms in different crystals"], "results": {"r²SCAN": {"method": {"name": "r²SCAN supercell at one k-point, searched from several starting structures in PBEsol, corrected for its size, and set against HSE06's band edges, with the energies of the states that are stable or nearly so from a larger supercell of 128 atoms", "program": "VASP 6.6.1 for the supercells and the alignment of the band edges, and our DFT code for the host's permittivities, gap in HSE06 and competing phases, with our own scripts for the search, the relaxations and the size correction", "known_error": "As it's run here, against 10 measured levels of interstitials (all in Si or Ge), this method was 0.08 eV off on average, or 7% of the gap (18% at worst), where guessing mid-gap is 27% off. Any that it didn't find in the gap (2) count as at its edge. That passed our mark. The tests of the method as it's run here weren't blind: the calculation, and our rules for which values count, were refined after results on those cases had been seen, though nothing was fitted to them. Formation energies were checked only for 8 interstitial 3d metals in Si, and were 0.43 eV (16%) from measured ones on average, and mostly too low.", "formation_energies": "They are VASP's, all lowered by 0.02 eV, which is our DFT code's difference from it on single points at a charge of +2, each with its own elements. That is because VASP's PAW files here are lighter."}, "values": {"host_band_gap_in_HSE06_eV": 2.28, "stable_charges": null, "transition_levels": [{"charges": "+2/+1", "above_valence_band_eV": null, "below_conduction_band_eV": null}, {"charges": "+1/0", "above_valence_band_eV": null, "below_conduction_band_eV": null}], "formation_energy_with_fermi_level_at_valence_band_top_eV": {"+2": -0.47, "+1": null, "0": 2.97}, "formation_energy_with_fermi_level_in_mid_gap_eV": null, "growth_for_these_energies": {"favours_the_defect": "most", "chemical_potentials_from_elements_at_0_K_eV": {"Zn": 0.0}, "in_equilibrium_with": ["elemental Zn"]}, "unpaired_electrons": {"+2": 0, "+1": 1, "0": 0}}, "bader_charges": {"method": "Bader's partition of r²SCAN's density in our DFT code, on VASP's structures and spins, in units of e. They are usually much smaller than formal charges.", "by_the_cell's_charge": {"+2": {"guest": 0.68, "nearest_neighbours": [{"element": "Al", "count": 6, "mean_charge": 2.21, "in_the_perfect_crystal": 2.21}, {"element": "P", "count": 4, "mean_charge": -2.06, "in_the_perfect_crystal": -2.21}]}, "0": {"guest": -0.17, "nearest_neighbours": [{"element": "Al", "count": 4, "mean_charge": 2.2, "in_the_perfect_crystal": 2.21}, {"element": "P", "count": 6, "mean_charge": -2.15, "in_the_perfect_crystal": -2.21}]}}}, "second_code": {"method": "Our DFT code repeated the stable states in r²SCAN as single points on VASP's structures and spins, with its own PAW files and its own energies of the elements. It then searched each for a lower electronic state, with the spin free and the atoms held. The structures, the band edges, any change in a larger supercell and any hydrogen-like estimate are taken from the first calculation, so those aren't checked. For a localised carrier only the closed shell at its structure was repeated, since its energy is taken from that.", "search_by_charge": {"+2": "It found no state more than 0.05 eV lower.", "0": "It found no state more than 0.05 eV lower."}}}, "HSE06": {"method": {"name": "HSE06 supercell at one k-point, with the atoms relaxed from where r²SCAN left them after a search in PBEsol, and corrected for its size, with r²SCAN's changes of energy in a larger supercell of 128 atoms", "program": "Our DFT code, after the semilocal runs in VASP 6.6.1, with our own scripts for the search, the relaxations and the size correction", "known_error": "As it's run here, against 9 measured levels of interstitials (all in Si or Ge), this method was 0.13 eV off on average, or 12% of the gap (28% at worst), where guessing mid-gap is 26% off. Any that it didn't find in the gap (2) count as at its edge. That missed our pass mark, since it lacked over a fifth of the levels. It gave no value for 1 more. The tests of the method as it's run here weren't blind: the calculation, and our rules for which values count, were refined after results on those cases had been seen, though nothing was fitted to them."}, "values": {"host_band_gap_eV": 2.28, "stable_charges": [2, 1, 0], "further_charges_may_be_stable": true, "transition_levels": [{"charges": "+2/+1", "above_valence_band_eV": 1.69, "below_conduction_band_eV": 0.6, "doubt": "One of its states may have a widely spread carrier, so it is less sure"}, {"charges": "+1/0", "above_valence_band_eV": 1.84, "below_conduction_band_eV": 0.44, "doubt": "One of its states may have a widely spread carrier, so it is less sure"}]}}, "DD-RSH-CAM": {"method": {"name": "DD-RSH-CAM supercell at one k-point, with the atoms relaxed from where r²SCAN left them after a search in PBEsol, and corrected for its size, with r²SCAN's changes of energy in a larger supercell of 128 atoms", "program": "Our DFT code, after the semilocal runs in VASP 6.6.1, with our own scripts for the search, the relaxations and the size correction", "known_error": "As it's run here, against 9 measured levels of interstitials (all in Si or Ge), this method was 0.23 eV off on average, or 20% of the gap (54% at worst), and mostly too high, where guessing mid-gap is 26% off. Any that it didn't find in the gap (2) count as at its edge. That missed our pass mark, since it lacked over a fifth of the levels. It gave no value for 1 more. The tests of the method as it's run here weren't blind: the calculation, and our rules for which values count, were refined after results on those cases had been seen, though nothing was fitted to them."}, "values": {"stable_charges": null, "transition_levels": null}}}, "agreement": "This defect has settled charges or levels only in HSE06, so no other functional confirms them.", "formation_energy_from_the_elements_in_mid_gap": {"about": "The guest comes from its element at 0 K, and any atom that it replaces returns to its own, so no compound limits their chemical potentials. The Fermi level is in the middle of HSE06's gap, and each method has its own lowest charge there. The elements have r²SCAN's structures and magnetic orders in each method, but for weak moments and moves worth under 0.05 eV, and any change that r²SCAN found in a larger supercell is added in each. Unless it's noted otherwise, the r²SCAN and rev-vdW-DF2 values are VASP's, shifted by our DFT code's difference from it on single points in r²SCAN. The HSE06 value comes from the same code and supercells as its levels, with no dispersion forces. The rev-vdW-DF2 value comes from single points in VASP on r²SCAN's structures and spins, at each charge within 0.5 eV of the lowest in r²SCAN. HSE06's and rev-vdW-DF2's formation energies haven't been checked against measurements.", "r²SCAN": {"no_value": "It isn't settled in this method."}, "HSE06": {"program": "our DFT code", "charge": 2, "energy_eV": 1.84, "by_charge_with_fermi_level_at_valence_band_top_eV": {"+2": -0.45, "+1": 1.24, "0": 3.08}}, "rev-vdW-DF2": {"no_value": "It isn't settled in this method."}}, "explaining_quantities": {"about": "These are for the first supercell, and the charges that came out stable, except those whose energy is only an estimate. Each functional relaxes from the last one's structure, and stops once it's predicted to gain under 8 meV more (16 in r²SCAN, after its first step), so distances may be a few hundredths of an Å off its own minimum, or still the last one's. One k-point can split bonds that should be equal, by as much as 6% for a soft centre in a narrow gap, and so a splitting of that size doesn't show a real distortion. A guest's move off its site may be false too. Orbitals are Kohn–Sham ones at the supercell's one k-point, which misses the band edges, and count from that functional's own valence-band top with no correction for the cell's charge, so they aren't transition levels. The nearest atoms needn't all be bonded.", "host_band_edges_on_r²SCAN's_structure_with_the_mean_potentials_aligned": {"r²SCAN": {"valence_band_top_eV": 0.0, "conduction_band_bottom_eV": 1.93}, "HSE06": {"valence_band_top_eV": -0.3, "conduction_band_bottom_eV": 1.98}}, "host_static_permittivity_in_r²SCAN_principal_values": [9.5, 9.5, 9.5], "r²SCAN": {"moments_and_shares": "within VASP's atomic spheres", "by_charge": {"+2": {"is_settled": false, "no_atom_moved_in_this_functional": true, "nearest_atoms_Å": {"P": [2.39, 2.39, 2.4, 2.4], "Al": [2.81, 2.84, 2.85, 2.85, 2.85, 2.9]}, "largest_move_of_a_host_atom_Å": 0.12, "the_cell's_moment_μB": 0, "highest_filled_orbital": {"eV": -0.17, "percent_on_the_guest": 1}, "lowest_empty_orbital": {"eV": 1.88, "percent_on_the_guest": 37}}, "+1": {"is_settled": false, "nearest_atoms_Å": {"P": [2.41, 2.41, 2.41, 2.41], "Al": [2.77, 2.82, 2.82, 2.83, 2.83, 2.84]}, "largest_move_of_a_host_atom_Å": 0.1, "percent_of_the_trapped_carrier_on_the_guest": 38}, "0": {"is_settled": false, "nearest_atoms_Å": {"Al": [2.48, 2.48, 2.48, 2.48], "P": [2.7, 2.76, 2.76, 2.77, 2.77, 2.83]}, "largest_move_of_a_host_atom_Å": 0.14, "the_cell's_moment_μB": 0, "highest_filled_orbital": {"eV": 1.44, "percent_on_the_guest": 46}, "lowest_empty_orbital": {"eV": 2.46, "percent_on_the_guest": 4}}}}, "HSE06": {"moments_and_shares": "Hirshfeld's and Voronoi's, in our DFT code", "by_charge": {"+2": {"no_atom_moved_in_this_functional": true, "nearest_atoms_Å": {"P": [2.39, 2.39, 2.4, 2.4], "Al": [2.81, 2.84, 2.85, 2.85, 2.85, 2.9]}, "largest_move_of_a_host_atom_Å": 0.12, "the_cell's_moment_μB": 0, "highest_filled_orbital": {"eV": -0.22, "percent_on_the_guest": 0}, "lowest_empty_orbital": {"eV": 2.34, "percent_on_the_guest": 15}}, "+1": {"nearest_atoms_Å": {"P": [2.41, 2.42, 2.42, 2.42], "Al": [2.78, 2.82, 2.82, 2.84, 2.84, 2.85]}, "largest_move_of_a_host_atom_Å": 0.11, "the_cell's_moment_μB": 1, "moment_on_the_guest_μB": 0.15, "highest_filled_orbital": {"eV": 2.01, "percent_on_the_guest": 16}, "lowest_empty_orbital": {"eV": 2.56, "percent_on_the_guest": 12}}, "0": {"nearest_atoms_Å": {"Al": [2.5, 2.5, 2.5, 2.5], "P": [2.69, 2.76, 2.76, 2.76, 2.77, 2.83]}, "largest_move_of_a_host_atom_Å": 0.16, "the_cell's_moment_μB": 0, "highest_filled_orbital": {"eV": 1.66, "percent_on_the_guest": 22}, "lowest_empty_orbital": {"eV": 2.84, "percent_on_the_guest": 1}}}}, "DD-RSH-CAM": {"moments_and_shares": "Hirshfeld's and Voronoi's, in our DFT code", "by_charge": {"+2": {"is_settled": false, "nearest_atoms_Å": {"P": [2.39, 2.4, 2.41, 2.41], "Al": [2.83, 2.85, 2.86, 2.86, 2.86, 2.89]}, "largest_move_of_a_host_atom_Å": 0.12, "the_cell's_moment_μB": 0, "highest_filled_orbital": {"eV": -0.23, "percent_on_the_guest": 0}, "lowest_empty_orbital": {"eV": 2.6, "percent_on_the_guest": 14}}, "+1": {"is_settled": false, "nearest_atoms_Å": {"P": [2.42, 2.42, 2.42, 2.42], "Al": [2.78, 2.83, 2.83, 2.84, 2.84, 2.85]}, "largest_move_of_a_host_atom_Å": 0.11, "the_cell's_moment_μB": 1, "moment_on_the_guest_μB": 0.14, "highest_filled_orbital": {"eV": 2.03, "percent_on_the_guest": 14}, "lowest_empty_orbital": {"eV": 2.8, "percent_on_the_guest": 11}}, "0": {"is_settled": false, "nearest_atoms_Å": {"Al": [2.51, 2.51, 2.51, 2.51], "P": [2.69, 2.75, 2.75, 2.76, 2.76, 2.82]}, "largest_move_of_a_host_atom_Å": 0.17, "the_cell's_moment_μB": 0, "highest_filled_orbital": {"eV": 1.74, "percent_on_the_guest": 21}, "lowest_empty_orbital": {"eV": 3.04, "percent_on_the_guest": 1}}}}}, "structure": {"host": {"relaxed_in": "r²SCAN", "relaxed_by": "our DFT code", "cell": {"a": 5.478}, "sites": [["Al", "4a", 0, 0, 0], ["P", "4c", 0.25, 0.25, 0.25]], "starting_structure": "a measured one from the Crystallography Open Database"}, "defect_in_r²SCAN": {"supercell_vectors_Å": [[-8.218, 0.0, 8.218], [0.0, 8.218, 8.218], [-8.218, 8.218, 0.0]], "the_16_nearest_atoms_from_the_guest_by_charge_Å": {"+2, not settled": [["P", 1.39, -1.35, 1.39], ["P", -1.39, -1.34, -1.4], ["P", -1.37, 1.42, 1.36], ["P", 1.36, 1.42, -1.37], ["Al", 0.0, -2.81, 0.0], ["Al", 2.84, 0.04, 0.01], ["Al", 0.01, 0.05, 2.85], ["Al", -2.85, 0.05, -0.01], ["Al", -0.01, 0.05, -2.85], ["Al", 0.0, 2.9, 0.0], ["P", -1.39, -4.08, 1.38], ["P", 1.38, -4.08, -1.39], ["P", 4.11, -1.34, -1.38], ["P", -1.38, -1.34, 4.12], ["P", -4.12, -1.34, 1.38], ["P", 1.38, -1.34, -4.12]], "+1, not settled": [["P", -1.39, -1.4, -1.39], ["P", -1.39, 1.38, 1.4], ["P", 1.39, -1.39, 1.39], ["P", 1.4, 1.38, -1.39], ["Al", 0.0, 2.77, 0.0], ["Al", 0.01, -0.01, -2.82], ["Al", -2.82, -0.01, 0.01], ["Al", 0.0, -0.01, 2.83], ["Al", 2.83, -0.01, 0.0], ["Al", 0.0, -2.84, 0.0], ["P", -1.37, 4.1, -1.37], ["P", 1.38, 4.1, 1.38], ["P", -4.12, 1.37, -1.38], ["P", -1.38, 1.37, -4.12], ["P", 1.38, -1.39, -4.12], ["P", -4.12, -1.39, 1.38]], "0, not settled": [["Al", -1.45, -1.4, 1.45], ["Al", -1.41, 1.46, -1.42], ["Al", 1.44, -1.4, -1.45], ["Al", 1.41, 1.47, 1.41], ["P", 0.0, -2.7, 0.0], ["P", -0.02, 0.05, 2.76], ["P", 2.76, 0.05, -0.02], ["P", -2.77, 0.05, 0.02], ["P", 0.02, 0.05, -2.77], ["P", 0.0, 2.83, 0.0], ["Al", 1.37, -4.07, 1.37], ["Al", -1.37, -4.07, -1.38], ["Al", 4.11, -1.32, 1.36], ["Al", 1.37, -1.32, 4.11], ["Al", -4.12, -1.32, -1.37], ["Al", -1.37, -1.32, -4.12]]}}}, "notes": {"on all the methods": ["Charges from +2 to 0 were calculated, in a supercell of 54 atoms whose images lie 11.6 Å apart. There, at one mean-value k-point, away from Γ, VASP relaxed 48 defect structures with PBEsol, and then, with r²SCAN, the best at each charge that the defect held. A relaxation stops, often at its first step in the second functional, once it is predicted to gain under 4 meV more in the first or 8 meV in the second (16 after its first step), and that gain is counted. One that runs out of steps may have up to 50 meV left. The size correction (after Kumagai and Oba) uses a static permittivity of 9.5. Of the structures in PBEsol, 36 began from random places, at charges of +2, +1 and 0. Where PBEsol left other forms near the best there, the lowest few were relaxed in r²SCAN too. Last, three in PBEsol began from the best structure of a nearby charge. That stage found no clearly lower state that is counted.", "Only its likeliest places and some random ones were calculated, so a lower one may have been missed.", "A guest that takes a host atom's site, and leaves that atom between the others, can count as this defect too, but the search often misses such forms. The values aren't compared with those of the two as separate defects, which may cost less.", "Every value leaves out spin–orbit coupling, which in r²SCAN narrows the host's gap by 0.02 eV (1%).", "The host was relaxed with its symmetry kept. On a coarser k-mesh that both codes took, VASP's gap with the supercell's PAW files differs from our DFT code's in HSE06 by +0.004 eV (+0.2%), and in DD-RSH-CAM by +0.014 eV (+0.6%).", "DD-RSH-CAM's share of exact exchange comes from the electronic permittivity in r²SCAN, and wasn't made self-consistent. Fitted to the screening in the random-phase approximation on r²SCAN's bands, its inverse range is 1.23 Å⁻¹.", "The search can still miss a lower structure. In 91 settled defects of a random sample, twelve further random starting structures at each charge that they held lowered the least energy at some Fermi level by over 0.1 eV in 11, in r²SCAN's first supercell. The median of those falls was 0.4 eV (17% of the gap), and the largest 1.9 eV. Counting unstable charges too, 27 of 424 states fell by over 0.1 eV. This record's values include no such further random structures.", "To scale any error here, 0.1 eV is 4.4% of this crystal's gap in HSE06. The tests and other runs of ours that the methods' notes cite mostly used earlier builds of the programs."], "on r²SCAN": ["Aligned by the mean electrostatic potential, HSE06's valence-band top lies 0.30 eV below r²SCAN's, and its conduction-band bottom 0.05 eV above r²SCAN's, whose gap is 1.93 eV with the supercell's settings. Unless it is said below, a deep level stays put while those edges move, so its depth changes by that edge's shift.", "With r²SCAN, VASP also relaxed the states that are stable or nearly so in a larger supercell, of 128 atoms whose images lie 15.5 Å apart, and corrected them likewise. That changed their energies by −0.05 eV at +2, +0.06 eV at +1, +0.10 eV at +1 with the electron trapped and −0.06 eV at 0. The results include those changes, while the structures and the relaxation that follows a capture are the first cell's. Any other charge takes the change of the nearest one that was repeated without a trapped carrier. Counting from the valence-band top, the first cell alone gave (+2/+1) at 1.44 eV; (+1/0) unsettled at 2.00 eV. Not all of that is settled. A still larger cell might move (+2/+1) by up to as much again, either way.", "The charges' crossing (+2/0) lies 1.72 eV above the valence-band top.", "At a charge of +2, it has 4 P at 2.39 Å and 6 Al at 2.81 to 2.90 Å. At a charge of 0, it has 4 Al at 2.48 Å and 6 P at 2.70 to 2.83 Å. At a charge of +1 the defect has the localised electron. 38% of its orbital is on one Zn, with 18% in all on two Al, up to 4.8 Å away. The Zn's 4 bonds to P, of 2.39 Å, lengthen by 0.02 Å.", "The following capture's numbers are only for information, and aren't settled, since the energy of one of its two charges isn't. At a charge of +1 the defect can capture a hole from the valence-band top, which frees 1.60 eV. The atoms then move, by 0.9 amu^½ Å in mass-weighted distance, and give 0.15 eV to phonons, so the emission peaks at 1.45 eV. Of that relaxation, 0.06 eV is the correction for the cell's size, mostly for the ions' polarisation beyond it. The motion and its forces are only those within the cell. By the forces that set off that motion, the phonons' mean energy is 45 meV, and so the Huang–Rhys factor is 3.3. That makes the band 0.19 eV wide at half its height in the cold, and 0.23 eV at 300 K. The two states' parabolas cross 3.5 eV up, which is the classical barrier to capture without light. Any error in HSE06's gap passes into these energies.", "No run was made at a negative charge, since the search stops where PBEsol shows no level of the defect's own for more electrons, so such a state isn't ruled out.", "At a charge of +1 the electron is loosely trapped. In our tests such ones came out up to 1.1 eV deeper than in HSE06, so that charge's energy and levels aren't settled. That charge may be the lowest in mid-gap, so the energy there isn't settled.", "These numbers aren't settled, and are only for information. The charges that came out stable are +2, +1 and 0. With the Fermi level at the valence-band top, the formation energy came out at 1.13 eV at a charge of +1. A localised carrier's energy is from an orbital of the distorted cell without it, and moves with its band edge from r²SCAN to HSE06. Counted from the valence-band top, the runs put the level (+2/+1) at 1.59 eV and the level (+1/0) at 1.84 eV. In mid-gap the formation energy came out at 1.81 eV.", "With the Fermi level less than 0.23 eV above the valence-band top its energy is below zero, so it would form until it had pushed the Fermi level back.", "The chemical potentials rest on energies at 0 K in r²SCAN, by our DFT code, of the elements, the host and any competing phases, each relaxed within its symmetry and searched for lower magnetic states in small cells. Those phases were picked from lists of known and predicted crystals by earlier calculations and learned potentials' estimates, so one may have been missed. Unmeasured cells that seem to be only the host with a little of the guest weren't counted.", "Only the nearest neighbours are listed, so longer bonds may be left out."], "on HSE06": ["Our DFT code then relaxed the perfect cell and four of the defect's structures in HSE06, on the same lattice. The perfect cell's atoms hardly moved. The valence-band top is the perfect cell's highest level, moved by HSE06's step from its k-point to the true top, and the gap of 2.3 eV is HSE06's by our DFT code.", "At each structure's end our DFT code searched for a lower electronic state, with the net spin free. The atoms were held in that search, so it can miss a state that is lower only once they have moved. For the states that count it found none more than 0.03 eV lower.", "With r²SCAN, VASP also relaxed the states that are stable or nearly so in a larger supercell, of 128 atoms whose images lie 15.5 Å apart, and corrected them likewise. That changed their energies by −0.05 eV at +2, +0.10 eV at +1 and −0.06 eV at 0. HSE06 wasn't run in that cell, and its energies at those charges are given the same changes. A still larger cell might move a level by up to as much again, either way. Any other charge takes the change of the nearest one that was repeated without a trapped carrier. Where its own electron is spread and not trapped, that state takes the change of the one without it.", "As the Fermi level rises through the gap, the defect's charge goes from +2 to +1, then 0. (+2/+1) lies 1.69 eV above the valence-band top and 0.60 eV below the conduction-band bottom. (+1/0) lies 1.84 eV above the valence-band top and 0.44 eV below the conduction-band bottom. No negative state was found to be stable in the gap.", "Counting from the valence-band top, the study from r²SCAN's energies, in the same gap, has (+2/+1) at 1.60 eV; (+1/0) unsettled at 1.84 eV. That study's energy at a charge of +1 isn't plain r²SCAN's, whose self-interaction tends to spread a carrier. The trapped electron's energy is taken from its orbital, as calculated in the same structure without that carrier. Not all of that study's levels are settled.", "At a charge of +2, it has 4 P at 2.39 Å and 6 Al at 2.81 to 2.90 Å. At a charge of +1, with one unpaired electron and 46% of the atoms' spin on one Zn, two Al and two P, it has 4 P at 2.42 Å and 6 Al at 2.78 to 2.85 Å. At a charge of 0, it has 4 Al at 2.50 Å and 6 P at 2.69 to 2.83 Å.", "The defect's own relaxation in HSE06 gained 0.00 eV at +2, 0.00 eV at +1 and 0.01 eV at 0. At a charge of +1 a carrier has a wide orbital, which in so small a cell gains up to 0.12 eV too much by exchange with itself, so it may be bound that much less. With self-interaction taken out, the study in r²SCAN traps an electron 0.69 eV from the conduction-band bottom, at a charge of +1. Methods can differ by half an eV or more on such a carrier, even on one structure.", "The following capture's numbers are only for information, and aren't settled, since a carrier has a wide orbital, which so small a cell confines. At a charge of +1 the defect can capture a hole from the valence-band top, which frees 1.69 eV. The atoms then move, by 0.9 amu^½ Å in mass-weighted distance, and give 0.12 eV to phonons, so the emission peaks at 1.57 eV. Of that relaxation, 0.04 eV is the correction for the cell's size, mostly for the ions' polarisation beyond it. The motion and its forces are only those within the cell. They relax too little within the cell for the phonons' energy to be told from noise, but by a classical estimate the band is 0.19 eV wide at half its height at 300 K. As it came, that energy is 45 meV, for a Huang–Rhys factor of 2.7, which is only for information. The two states' parabolas cross 5.1 eV up, which is the classical barrier to capture without light. Any error in HSE06's gap passes into these energies.", "No run was made at a negative charge, since the search stops where PBEsol shows no level of the defect's own for more electrons, so such a state isn't ruled out.", "The charge +1 is stable by only 0.08 eV, which is within this method's error, so it may not be stable at all.", "Only the nearest neighbours are listed, so longer bonds may be left out."], "on DD-RSH-CAM": ["Our DFT code then relaxed the perfect cell and four of the defect's structures in DD-RSH-CAM, on the same lattice. The perfect cell's atoms hardly moved. The valence-band top is the perfect cell's highest level, moved by DD-RSH-CAM's step from its k-point to the true top, and the gap of 2.5 eV is DD-RSH-CAM's by our DFT code. DD-RSH-CAM's share of exact exchange falls from 100% at short range to 14% at long range, which is the inverse of the crystal's electronic permittivity, and is half way between at 0.4 Å.", "At each structure's end our DFT code searched for a lower electronic state, with the net spin free. The atoms were held in that search, so it can miss a state that is lower only once they have moved. For the states that count it found none more than 0.03 eV lower.", "With r²SCAN, VASP also relaxed the states that are stable or nearly so in a larger supercell, of 128 atoms whose images lie 15.5 Å apart, and corrected them likewise. That changed their energies by −0.05 eV at +2, +0.10 eV at +1 and −0.06 eV at 0. DD-RSH-CAM wasn't run in that cell, and its energies at those charges are given the same changes. A still larger cell might move a level by up to as much again, either way. Any other charge takes the change of the nearest one that was repeated without a trapped carrier. Where its own electron is spread and not trapped, that state takes the change of the one without it.", "Its levels in DD-RSH-CAM aren't settled, since at a charge of +1 a carrier has a wide orbital, which in so small a cell gains up to 0.2 eV too much by exchange with itself.", "Counting from the valence-band top, the study from r²SCAN's energies, in HSE06's gap of 2.3 eV, has (+2/+1) at 1.60 eV; (+1/0) unsettled at 1.84 eV. That puts (+2/+1) 0.69 eV below HSE06's conduction-band bottom. That study's energy at a charge of +1 isn't plain r²SCAN's, whose self-interaction tends to spread a carrier. The trapped electron's energy is taken from its orbital, as calculated in the same structure without that carrier. Not all of that study's levels are settled.", "These further numbers aren't settled. By DD-RSH-CAM's own states, at +2, +1 and 0, (+2/+1) lies 0.66 eV below the conduction-band bottom, and (+1/0) lies 0.47 eV below the conduction-band bottom. The energy of so spread an electron depends on the cell. At its one k-point, the perfect crystal's lowest empty level lies 0.60 eV above the conduction-band bottom, and the electron gains up to 0.24 eV by exchange with itself."]}, "run_times": ["HSE06 single point, with a search for lower states, in our DFT code, 2 runs (54 to 55 atoms): 61 to 66 s each on 8 vCPUs (AMD EPYC, Intel Xeon).", "HSE06 relaxation, with a search for lower states, in our DFT code, 5 runs (54 to 55 atoms): 26 to 253 s each on 8 vCPUs (AMD EPYC, Intel Xeon).", "HSE06 band edges of the host in our DFT code (2 atoms): 4 s on 16 vCPUs (AMD EPYC).", "DD-RSH-CAM single point, with a search for lower states, in our DFT code (54 atoms): 87 s on 8 vCPUs (AMD EPYC).", "DD-RSH-CAM relaxation, with a search for lower states, in our DFT code, 5 runs (54 to 55 atoms): 34 to 406 s each on 8 vCPUs (AMD EPYC, Intel Xeon).", "DD-RSH-CAM band edges of the host in our DFT code (2 atoms): 5 s on 16 vCPUs (AMD EPYC).", "HSE06 single point of a reference in our DFT code (2 atoms): 15 s on 8 vCPUs (AMD EPYC).", "r²SCAN single point, with a search for lower states, in our DFT code, 4 runs (54 to 55 atoms): 27 to 60 s each on 8 vCPUs (AMD EPYC, Intel Xeon).", "r²SCAN single point of a reference in our DFT code (2 atoms): 3 s on 8 vCPUs (AMD EPYC)."]}